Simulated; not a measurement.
{"formula": "LaEuPd4P4", "space_group": "P4/mmm", "property": "electric field gradients and quadrupole couplings", "method": {"name": "r²SCAN", "program": "dft", "known_error": "In our tests on 74 crystals, none a known magnet or with a U, 83 quadrupole couplings lay typically 10% from the measured ones, but small ones can be far off, and in four salts with nearly degenerate d orbitals Fe's Mössbauer splittings were mostly 1.6 to 3 times too large."}, "notes": ["The gradients are for atoms at rest. Vzz is the tensor's principal value of largest size. A coupling is the size of eQVzz/h, for the isotope's tabulated quadrupole moment Q (Stone, IAEA, INDC(NDS)-0833, 2021). A site's number counts its element's sites in the structure's order.", "Spin–orbit coupling is left out, which can move the gradients at and beside Eu. In our tests it moved some heavy elements' by next to nothing, and Bi's in Bi₂Se₃ by over half.", "We haven't compared a gradient at Eu with measurement, so the known error doesn't cover it.", "The gradients are those of the magnetic state, whose order, uneven filling of the orbitals or slight distortion can give a site a gradient or an asymmetry that the structure's symmetry forbids. Where it makes a site's atoms differ, the largest is given. An NQR line leaves out the hyperfine field of that order, which would split it.", "The remaining notes are on the crystal's structure and ground state.", "r²SCAN puts Eu's filled 4f levels too high, which narrows the gap of a compound of divalent Eu or closes it, and its volume can be 5% too small.", "r²SCAN can choose the wrong magnetic order in a metal."], "caution": "Some of these results are doubtful; see the notes after them.", "structure": {"cell": {"a": 4.195, "c": 9.877}, "sites": [["La", "1a", 0, 0, 0], ["Eu", "1d", 0.5, 0.5, 0.5], ["Pd", "4i", 0, 0.5, 0.2528], ["P", "2g", 0, 0, 0.3882], ["P", "2h", 0.5, 0.5, 0.1143]], "relaxed_in": "r²SCAN", "starting_structure": "a guess, made by putting other elements into another crystal's structure, and relaxing or resizing it with learned potentials"}, "values": {"sites": {"La": {"Vzz_1e21_V_per_m2": -1.25, "asymmetry": 0.0, "Vzz_axis": "along c", "isotope": "139La", "quadrupole_coupling_size_MHz": 6.24, "highest_NQR_line_MHz": 1.34}, "Eu": {"Vzz_1e21_V_per_m2": -2.8, "asymmetry": 0.12, "isotope": "151Eu", "quadrupole_coupling_size_MHz": 61.2, "highest_NQR_line_MHz": 18.3}, "Pd": {"Vzz_1e21_V_per_m2": null}, "P1": {"Vzz_1e21_V_per_m2": 5.41, "asymmetry": 0.0}, "P2": {"Vzz_1e21_V_per_m2": 6.57, "asymmetry": 0.0}}}, "ground_state": {"method": "r²SCAN", "program": "dft", "energy_above_hull_meV_per_atom": 11, "magnetic_order": "antiferromagnetic", "kind_of_order_is_decided_in_this_method": false}, "notes_on_the_results": {"notes": ["In 10²¹ V/m², Vzz comes out as +1.79 (asymmetry 0.51) at Pd. That isn't given as a value, since it's what is left of large parts that cancel, on which our codes have disagreed.", "At Eu, P1 and P2, a coarser mesh of k-points may change the gradient by up to a quarter, or by 0.04 × 10²¹ V/m² where it is small.", "The remaining notes are on the crystal's structure and ground state.", "The magnetic order is undecided, since the lowest states are too close to rank with confidence."]}, "run_times": {"this_property": ["r²SCAN single point with electric field gradients, 2 runs (20 atoms, spin-polarised): 21 s (280 k-points) and 4.7 min (576 k-points) on 16 vCPUs."]}}